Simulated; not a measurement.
{"material": "amorphous SiO₂/largely crystalline HfO₂ with an oxide layer of 75% Gd and 25% Dy", "family": "dipole layers between amorphous silica and largely crystalline hafnia", "design": {"dopant": "Dy", "codopant": "Gd", "share": 75}, "added_cations_1e14_per_cm2": {"Dy": 1.81, "Gd": 5.44}, "method": "Learned potentials made this structure. NEP89 quenched the two films, and PET-MAD relaxed them, and then, with every mass set to 25 u, melted the middle of the stack at 5000 K, held it at 3200 K for 4.5 ps, cooled it to 1400 K in 9 ps and then to 100 K, and relaxed it. r²SCAN in VASP at 420 eV (PAW, Γ point, dipole correction) then relaxed it for up to 12 steps, towards 0.12 eV/Å. Atoms tagged 0 stayed where the potentials put them, and those tagged 2 moved as one body. A threshold shift is the vacuum step of a blank, which is the same stack with a layer of HfO₂, less this stack's. The learned potential is poor for open 4f shells, so it melted Y in place of Dy, and only the DFT relaxation tells the two apart. There Dy is trivalent, with its 4f electrons held in the core, so their levels are left out of the gap. The learned potential is poor for open 4f shells, so it melted Y in place of Gd, and only the DFT relaxation tells the two apart. There Gd is trivalent, with its 4f electrons held in the core, so their levels are left out of the gap. Our DFT code has no PAW file of Eu, Gd or Yb with 4f in the core, so VASP calculated these cells. The undoped ones are our DFT code's.", "check_against_measurements": "This method missed its check: for six elements, differences between mean shifts were 0.32 V off, where 0.25 was allowed and predicting no change gives 0.44. That supports a large change's direction, and not its size. The other quantities are unchecked. Measured with Dy alone, in other stacks: about −0.25 V from a 1 nm cap, of which an unknown share reached the interface (Van Elshocht et al., Journal of Vacuum Science and Technology B 27, 209, 2009). Measured with Gd alone, in other stacks: about −0.35 V from a cap of unknown dose, though +0.11 V without the gate's silicon overlayer (Caraveo-Frescas et al., Applied Physics Letters, 2012).", "limits": "There is no silicon channel, gate metal or fixed charge, and the layer was put at the interface by hand. The potentials have no explicit long-range electrostatics. PET-MAD's energies favour large dipoles more than r²SCAN's do, so it probably exaggerates differences between layers. The slab's free faces can set its gap. The melt's height is fixed by an assumed volume for each oxide, which the added thickness mostly repeats.", "note": "This is one small glass. Its step scatters from glass to glass by 0.6 to 1.2 V, depending on the layer, so only the mean of many is a prediction. A state's shares are of its weight inside VASP's PAW spheres, and another division would give other shares.", "caution": "Some of these results are doubtful; see the notes after them.", "zero_of_the_shifts": "The blank only adds HfO₂ to HfO₂, which should shift nothing, yet its vacuum step lies 0.26 ± 0.05 V from that of the stack with no layer, for an unknown cause. So the zero of these shifts is unsure by about that much, and those from the blank were mostly more negative than the measured ones.", "threshold_shift_of_all_cells_V": {"mean": -0.475, "standard_error": 0.069, "cells": 128, "mean_from_the_stack_with_no_layer": -0.21}, "r2SCAN": {"vacuum_step_hafnia_less_silica_eV": -2.33, "slab_gap_eV": 2.711, "highest_filled_state_shares": {"Si": 0.0, "O": 0.92, "Hf": 0.02, "Gd": 0.02, "Dy": 0.03}, "lowest_empty_state_shares": {"Si": 0.0, "O": 0.15, "Hf": 0.85, "Gd": 0.0, "Dy": 0.0}, "threshold_shift_V": 0.489, "largest_force_left_eV_per_angstrom": 1.051, "dopants": {"Dy": {"effective_coordination_number": 5.45, "oxygen_bond_angstrom": 2.302, "share_of_its_oxygens_on_Si": 0.55, "share_of_its_oxygens_on_Hf": 0.55}, "Gd": {"effective_coordination_number": 5.4, "oxygen_bond_angstrom": 2.297, "share_of_its_oxygens_on_Si": 0.58, "share_of_its_oxygens_on_Hf": 0.42}}, "Si_O_Si_bridges": 40, "oxygens_on_one_Si": 16, "O_O_bonds": 0}, "structure_from_the_learned_potentials": {"cell_angstrom": [10.5, 10.5, 29.0], "elements": "Si O O O O Si Si O O O Si O Si O O Si Si O Si Si O O O O O O O Si O O Si O O O O O O O Si O Si Si O O Si O Si O O O O Si O O O O Si O O O Si O O Si O O Si O O Si Si Si O O O O Hf O O Hf Hf O O O O O Hf O O O O O Hf O O O Hf O O O O O O Hf O O Hf Hf Hf O O O O O Hf O O Hf Hf Hf O O Hf O O Hf O O O O Hf Hf O O Hf O Hf O Hf Hf O Hf Hf O Gd O Gd O Dy O Gd O O O Dy Gd O O O O O O Gd Gd", "tags": "11111010010010001101010101001101001111001001101010010010000111100101101111211121121112111212112221221111212212122111111222222121212211222212222211111111111111111111", "positions_angstrom": [[7.6, 7.551, 15.169], [9.414, 0.58, 13.096], [2.644, 8.519, 10.886], [6.89, 5.322, 12.347], [5.407, 7.584, 11.531], [1.683, 9.349, 5.754], [9.146, 6.776, 9.494], [3.358, 4.165, 8.349], [4.925, 0.256, 5.511], [7.949, 7.752, 10.143], [9.61, 0.079, 5.938], [5.833, 0.377, 7.978], [3.158, 4.213, 15.188], [0.012, 7.313, 8.63], [5.95, 8.423, 5.182], [5.747, 9.278, 8.248], [7.881, 1.97, 9.861], [1.814, 3.852, 12.324], [7.364, 8.308, 6.026], [4.959, 1.913, 10.743], [2.105, 6.207, 7.597], [9.551, 4.177, 13.373], [8.967, 1.576, 5.76], [5.441, 10.427, 18.233], [4.511, 8.769, 7.302], [5.698, 9.157, 9.817], [7.072, 8.589, 7.609], [4.584, 9.181, 5.708], [8.9, 0.832, 10.452], [2.052, 0.19, 12.247], [1.116, 0.447, 8.059], [4.567, 0.742, 11.781], [8.209, 4.13, 6.45], [3.106, 8.949, 5.03], [3.346, 8.634, 16.612], [3.958, 9.097, 13.354], [6.356, 1.476, 10.053], [7.575, 9.501, 11.833], [8.014, 2.541, 6.682], [8.266, 6.064, 8.35], [3.6, 0.108, 12.926], [0.682, 6.831, 7.225], [0.907, 7.991, 6.147], [10.408, 9.342, 11.397], [6.718, 8.474, 10.879], [1.533, 2.036, 8.044], [9.062, 10.299, 11.723], [8.243, 2.182, 8.254], [1.708, 5.316, 10.185], [2.145, 10.183, 7.065], [6.48, 2.259, 6.274], [1.486, 9.699, 11.024], [10.131, 0.107, 7.495], [10.202, 5.732, 6.569], [3.364, 6.18, 12.006], [7.892, 6.78, 5.857], [8.597, 5.654, 6.8], [3.987, 2.076, 7.084], [8.492, 9.428, 5.618], [9.573, 5.916, 10.729], [1.817, 5.373, 11.848], [3.837, 6.578, 9.489], [7.957, 3.246, 10.9], [5.31, 1.259, 6.715], [0.48, 10.253, 5.059], [3.718, 2.035, 9.693], [3.064, 2.584, 8.282], [1.37, 10.434, 9.58], [3.908, 0.927, 14.317], [2.675, 5.5, 8.917], [3.808, 7.354, 10.917], [6.896, 3.722, 12.085], [2.942, 5.826, 15.234], [4.039, 2.459, 19.564], [1.97, 9.248, 22.156], [7.665, 8.439, 16.563], [7.257, 9.057, 18.487], [5.481, 7.947, 18.242], [8.968, 9.248, 22.154], [3.726, 9.129, 18.521], [2.027, 6.524, 19.823], [3.72, 8.922, 23.969], [5.469, 4.992, 18.432], [3.638, 5.239, 20.292], [0.201, 0.511, 20.096], [1.966, 1.275, 21.954], [3.602, 4.107, 18.451], [0.212, 5.707, 20.28], [3.716, 7.746, 19.998], [5.469, 3.996, 22.154], [6.652, 0.386, 15.283], [8.97, 4.0, 22.158], [5.488, 6.572, 19.783], [7.146, 7.763, 20.046], [3.719, 1.229, 23.909], [0.218, 6.481, 23.919], [3.721, 10.361, 22.438], [8.436, 5.734, 18.119], [7.219, 6.48, 23.914], [1.97, 4.0, 22.153], [1.55, 8.088, 18.605], [7.262, 10.487, 20.25], [3.72, 0.011, 20.31], [8.804, 1.408, 19.693], [0.222, 3.67, 23.968], [7.231, 5.237, 20.344], [5.469, 7.775, 23.544], [0.218, 10.363, 22.439], [7.394, 4.105, 18.342], [7.218, 3.67, 23.97], [1.748, 3.043, 18.796], [0.218, 8.923, 23.968], [8.967, 1.276, 21.958], [6.962, 2.476, 19.584], [5.507, 1.14, 19.85], [9.249, 2.989, 18.6], [2.093, 0.147, 18.26], [0.197, 9.604, 18.215], [8.864, 6.554, 19.827], [8.968, 7.776, 23.545], [8.97, 6.527, 21.96], [3.72, 6.48, 23.916], [5.468, 2.524, 23.544], [5.467, 1.275, 21.958], [0.219, 1.23, 23.911], [2.154, 1.395, 19.8], [7.217, 8.921, 23.969], [8.814, 0.192, 18.058], [5.467, 6.523, 21.961], [8.652, 8.289, 14.177], [8.969, 2.524, 23.544], [1.968, 7.777, 23.548], [7.094, 3.052, 13.588], [0.18, 9.172, 16.341], [0.22, 5.115, 22.445], [5.47, 9.246, 22.152], [3.72, 5.113, 22.443], [7.22, 1.228, 23.915], [8.598, 4.044, 15.122], [7.22, 5.112, 22.442], [1.968, 6.527, 21.964], [1.969, 2.524, 23.54], [7.22, 10.362, 22.441], [3.719, 3.67, 23.968], [0.443, 3.183, 16.982], [6.026, 7.644, 14.687], [4.937, 9.468, 15.255], [9.319, 8.342, 18.998], [5.612, 2.341, 15.039], [9.691, 2.164, 15.423], [5.108, 6.054, 13.451], [4.403, 4.058, 14.141], [2.288, 5.631, 18.003], [1.803, 3.309, 15.096], [1.706, 7.206, 16.373], [9.28, 6.291, 12.781], [0.901, 6.367, 12.702], [7.077, 3.446, 16.462], [5.383, 3.284, 11.533], [7.891, 5.963, 14.948], [3.871, 3.528, 16.55], [10.09, 4.845, 16.154], [0.486, 2.585, 13.416], [8.8, 10.411, 15.205]]}, "structure_after_r2SCAN": {"cell_angstrom": [10.5, 10.5, 29.0], "elements": "Si O O O O Si Si O O O Si O Si O O Si Si O Si Si O O O O O O O Si O O Si O O O O O O O Si O Si Si O O Si O Si O O O O Si O O O O Si O O O Si O O Si O O Si O O Si Si Si O O O O Hf O O Hf Hf O O O O O Hf O O O O O Hf O O O Hf O O O O O O Hf O O Hf Hf Hf O O O O O Hf O O Hf Hf Hf O O Hf O O Hf O O O O Hf Hf O O Hf O Hf O Hf Hf O Hf Hf O Gd O Gd O Dy O Gd O O O Dy Gd O O O O O O Gd Gd", "tags": "11111010010010001101010101001101001111001001101010010010000111100101101111211121121112111212112221221111212212122111111222222121212211222212222211111111111111111111", "positions_angstrom": [[7.317, 6.838, 14.778], [9.409, 0.203, 13.021], [2.463, 8.292, 10.721], [7.082, 5.058, 12.201], [5.49, 7.265, 11.385], [1.683, 9.349, 5.754], [9.191, 6.731, 9.474], [3.358, 4.165, 8.349], [4.925, 0.256, 5.511], [8.02, 7.657, 10.173], [9.61, 0.079, 5.938], [5.833, 0.377, 7.978], [3.226, 3.321, 14.922], [0.012, 7.313, 8.63], [5.95, 8.423, 5.182], [5.747, 9.278, 8.248], [7.913, 1.758, 9.786], [1.846, 3.618, 12.258], [7.364, 8.308, 6.026], [4.971, 1.867, 10.7], [2.105, 6.207, 7.597], [9.49, 3.659, 13.129], [8.967, 1.576, 5.76], [5.275, 9.212, 17.692], [4.511, 8.769, 7.302], [5.694, 9.064, 9.814], [7.072, 8.589, 7.609], [4.584, 9.181, 5.708], [8.888, 0.574, 10.341], [1.971, -0.018, 12.119], [1.116, 0.447, 8.059], [4.516, 0.826, 11.856], [8.209, 4.13, 6.45], [3.106, 8.949, 5.03], [3.272, 7.674, 16.036], [3.988, 8.759, 12.658], [6.384, 1.322, 10.115], [7.485, 9.365, 11.794], [8.014, 2.541, 6.682], [8.266, 6.064, 8.35], [3.533, -0.168, 12.702], [0.682, 6.831, 7.225], [0.907, 7.991, 6.147], [10.332, 9.072, 11.248], [6.692, 8.273, 10.844], [1.533, 2.036, 8.044], [8.999, 10.03, 11.607], [8.243, 2.182, 8.254], [1.708, 5.237, 10.202], [2.145, 10.183, 7.065], [6.48, 2.259, 6.274], [1.382, 9.492, 10.892], [10.131, 0.107, 7.495], [10.202, 5.732, 6.569], [3.3, 6.056, 12.031], [7.892, 6.78, 5.857], [8.597, 5.654, 6.8], [3.987, 2.076, 7.084], [8.492, 9.428, 5.618], [9.715, 5.782, 10.614], [1.826, 5.164, 11.861], [3.826, 6.515, 9.556], [8.129, 3.046, 10.751], [5.31, 1.259, 6.715], [0.48, 10.253, 5.059], [3.735, 1.987, 9.668], [3.064, 2.584, 8.282], [1.32, 10.399, 9.559], [3.736, 0.222, 14.272], [2.675, 5.5, 8.917], [3.804, 7.311, 11.016], [7.076, 3.487, 11.894], [3.269, 4.962, 14.936], [3.941, 1.184, 19.118], [1.88, 7.96, 21.61], [7.437, 7.704, 16.14], [7.11, 7.852, 18.081], [5.405, 6.729, 17.769], [8.879, 7.96, 21.609], [3.57, 7.881, 17.934], [1.94, 5.295, 19.255], [3.63, 7.633, 23.423], [5.424, 3.766, 18.045], [3.544, 3.982, 19.795], [0.12, -0.834, 19.63], [1.876, -0.013, 21.409], [3.541, 2.837, 18.023], [0.133, 4.434, 19.732], [3.602, 6.471, 19.44], [5.379, 2.708, 21.609], [6.576, -0.387, 14.92], [8.88, 2.711, 21.612], [5.364, 5.359, 19.275], [7.078, 6.445, 19.536], [3.629, -0.06, 23.363], [0.128, 5.193, 23.373], [3.631, 9.072, 21.892], [8.76, 4.184, 17.636], [7.13, 5.191, 23.368], [1.88, 2.711, 21.607], [1.448, 6.834, 18.03], [7.144, 9.203, 19.737], [3.61, -1.259, 19.8], [8.752, 0.137, 19.22], [0.132, 2.382, 23.422], [7.223, 3.984, 19.812], [5.379, 6.487, 22.999], [0.128, 9.074, 21.893], [7.298, 2.834, 18.003], [7.128, 2.382, 23.424], [1.71, 1.757, 18.25], [0.128, 7.635, 23.422], [8.877, -0.012, 21.412], [6.86, 1.121, 18.995], [5.37, -0.146, 19.318], [9.2, 1.798, 18.388], [1.988, -1.122, 17.773], [0.123, 8.349, 17.666], [8.81, 5.313, 19.29], [8.879, 6.488, 22.999], [8.88, 5.239, 21.415], [3.631, 5.191, 23.371], [5.379, 1.236, 22.998], [5.377, -0.014, 21.412], [0.129, -0.059, 23.365], [2.044, 0.123, 19.27], [7.128, 7.633, 23.423], [8.818, -0.936, 17.543], [5.377, 5.234, 21.415], [8.343, 7.635, 13.792], [8.879, 1.236, 22.998], [1.878, 6.488, 23.002], [7.089, 2.685, 13.338], [0.067, 8.14, 15.773], [0.13, 3.826, 21.9], [5.38, 7.958, 21.606], [3.63, 3.825, 21.897], [7.13, -0.06, 23.369], [8.535, 3.456, 14.852], [7.13, 3.823, 21.897], [1.878, 5.239, 21.418], [1.88, 1.236, 22.994], [7.131, 9.074, 21.895], [3.629, 2.382, 23.422], [0.24, 2.912, 16.999], [5.767, 6.861, 14.292], [4.776, 8.748, 14.849], [9.161, 7.082, 18.377], [5.648, 1.574, 14.628], [9.692, 1.844, 15.268], [4.976, 5.117, 13.155], [4.257, 3.035, 13.68], [2.166, 4.26, 17.564], [1.75, 2.664, 15.034], [1.416, 6.193, 15.258], [9.212, 5.847, 12.631], [0.953, 5.989, 13.012], [7.051, 2.52, 16.058], [5.484, 3.312, 11.326], [7.706, 5.292, 14.828], [4.087, 2.509, 16.129], [10.277, 4.584, 15.568], [0.549, 2.116, 13.299], [8.693, 9.636, 14.99]]}, "notes_on_the_results": {"known_limit": "Where our DFT code holds a lanthanide's 4f shell in the core, it uses pslibrary's PAW files with an added f projector. That projector was set by agreement with VASP, so a repeat in VASP isn't wholly independent. "}, "run_times": ["melt and quench of 2 cells with the learned potential PET-MAD, 64 runs (164 atoms): 1,963 to 4,196 s each on 4 vCPUs (AMD EPYC, Intel Xeon).", "r²SCAN relaxation in VASP, 128 runs (164 atoms): 984 to 3,728 s each on 16 vCPUs (AMD EPYC, Intel Xeon).", "HSE06 single point in VASP, 4 runs (164 atoms): 1,331 to 1,927 s each on 16 vCPUs (AMD EPYC, Intel Xeon)."]}